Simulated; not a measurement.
{"formula": "ZrP2S6", "space_group": "Fdd2", "property": "lattice thermal conductivity", "of": {"temperature_K": 600}, "method": {"name": "the phonons' Boltzmann equation by relaxation times, with three-phonon and isotope scattering, and wave-like tunnelling between branches, on forces from r²SCAN+rVV10", "program": "The DFT code and phono3py 4.13, with our own scripts for the force constants", "known_error": "In our tests near 300 K, some in PBEsol, crystals that were too anharmonic for this method or had imaginary modes came out at 0.3 to 4 times the measured value."}, "notes": ["The crystal is taken as perfectly ordered, and any mixing of its elements on one kind of site, as in a solid solution, would usually lower the conductivity, and greatly if their masses differ widely.", "An element's sites are numbered in the order in which the structure lists them.", "Wavevectors q are in the reciprocal axes of the conventional cell.", "The remaining notes are on the crystal's structure and ground state.", "The gap in r²SCAN+rVV10 is typically 20 to 30% too narrow, by our tests."], "caution": "Some of these results are doubtful; see the notes after them.", "structure": {"cell": {"a": 7.651, "b": 11.427, "c": 21.806}, "sites": [["Zr", "8a", 0, 0, 0], ["P", "16b", 0.1116, 0.062, 0.1613], ["S", "16b", 0.0148, 0.2229, 0.9844], ["S", "16b", 0.006, 0.224, 0.1696], ["S", "16b", 0.0116, 0.2762, 0.3316]], "relaxed_in": "r²SCAN+rVV10", "starting_structure": "a guess, made by putting other elements into another crystal's structure, and relaxing or resizing it with learned potentials"}, "values": {"conductivity_W_per_m_K": null}, "ground_state": {"method": "r²SCAN+rVV10", "program": "dft", "energy_above_hull_meV_per_atom": 16, "magnetic_order": "none"}, "notes_on_the_results": {"notes": ["The conductivity isn't settled, since the fitted force constants give imaginary phonons, among them one of 9i cm⁻¹ at q = (0, 0, 2/3) (in the Brillouin zone of Fdd2), moving the atoms mostly along a, with 59% of its kinetic energy on S (23% on S1 and 18% on S3), 25% on Zr and 16% on P, which may be the fit's error or a real instability.", "With the imaginary modes simply left out, phono3py gives 1.1 W/(m K) at 600 K, as a mean over directions, with principal values from 0.68 to 1.4. That is by relaxation times and tunnelling, and without four-phonon scattering. It may be far off, and counts as no value. In our test in DFT, five real crystals with modes of up to 110i cm⁻¹ came out at 0.3 to 1.9 times their measured conductivities.", "Its harmonic spectrum, by frozen waves, leaves it unsettled whether any mode is imaginary. The lowest came out at 5i cm⁻¹ at q = (0, 0, 2/3).", "The remaining notes are on the crystal's structure and ground state.", "The crystal lies 16 meV per atom above another structure of this formula, one from the Materials Project in space group P4_2/m."]}, "run_times": {"this_property": ["Drawing of randomly displaced supercells: 2 s on 4 vCPUs (Intel Xeon).", "r²SCAN+rVV10 single point, 82 runs: from 8 s (54 atoms, 6 k-points) to 27 s (90 atoms, 2×2×2 k-mesh) on 16 vCPUs, summing to 21 min.", "r²SCAN DFPT permittivity and Born charges with their ground state (18 atoms, 32 k-points, further k-points of its own for the field's response): 24 s on 16 vCPUs (AMD EPYC).", "phono3py, harmonic phonons, after a fit of force constants to given forces (18 atoms, 420 q-points): 1.9 min on 16 vCPUs (AMD EPYC).", "phono3py, phonon Boltzmann transport by relaxation times with three-phonon scattering, after a fit of force constants to given forces (18 atoms, 420 q-points): 4.3 min on 16 vCPUs (AMD EPYC).", "Together these used 7.2 vCPU-hours."]}}